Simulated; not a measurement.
{"formula": "MgCO3", "space_group": "R-3c", "property": "the elastic constants, and the bulk, shear and Young's moduli", "method": {"name": "small strains, starting from the crystal as relaxed in SCAN", "program": "VASP 6.6.1", "run_in": "SCAN", "as_run": ["VASP strained the relaxed crystal, in SCAN."], "by_quantity": ["bulk modulus: SCAN, Hill's mean"], "in_general": "The cell is strained slightly along each independent direction, its atoms are relaxed, and the elastic constants are read from the stresses, in the ground state's own method and magnetic order. The moduli are Hill's means for a dense polycrystal at 0 K. They say how a perfect crystal gives at first, and nothing of when it yields or breaks. Our DFT code, VASP or ABINIT gives the forces and stresses, and our own scripts fit the constants to them. Outside our DFT code they also relax the atoms, and they correct VASP's stress for its cutoff."}, "notes": ["VASP strained the relaxed crystal, in SCAN."], "values": {"bulk_modulus_in_GPa": 123, "shear_modulus_in_GPa": 74, "Young's_modulus_in_GPa": 185}, "structure": {"cell": {"a": 4.619, "c": 14.867}, "sites": [["Mg", "6b", 0, 0, 0], ["C", "6a", 0, 0, 0.25], ["O", "18e", 0.2775, 0, 0.25]], "relaxed_in": "SCAN", "starting_structure": "a measured one from the Crystallography Open Database"}, "notes_on_the_results": {"notes": ["Elastic constants in GPa (atoms relaxed under strains of about 1%, x along a and y in the plane of a and b): C₁₁ = 278, C₁₂ = 78.6, C₁₃ = 64.8, C₃₃ = 167, C₄₄ = 61.1, C₁₄ = 21.2.", "A polycrystal, by Hill's mean: bulk modulus 123 GPa, shear modulus 74.1 GPa, Young's modulus 185 GPa, Poisson's ratio 0.25."]}, "run_times": {"this_calculation": ["The learned potential PET-OMat, finite-difference Hessian to precondition DFT's relaxation, 4 runs (10 atoms): 12 to 13 s each on 4 vCPUs (AMD EPYC), summing to 49 s.", "VASP, SCAN relaxation in a fixed cell for the elastic constants, 4 runs (10 atoms, 200 k-points): from 2.3 min (3 steps) to 3.7 min (4 steps) on 16 vCPUs (AMD EPYC), summing to 11 min.", "Together these used 2.9 vCPU-hours."]}}